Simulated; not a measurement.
{"formula": "LiBa3Ir2O9", "space_group": "P6_3/mmc", "property": "band gap and magnetic moments under pressure", "method": {"name": "r²SCAN, from cells of slightly less and more volume with the shape and atoms relaxed, at 0 K", "program": "dft", "known_error": "In our tests of r²SCAN on nine mostly stiff crystals without moments, the gap's dE/d ln V was on average 1.0 eV from the measured one and its dE/dP 7 meV per GPa, though a soft crystal's error per GPa can be many times that, and those tests say nothing of a magnet's slopes."}, "notes": ["The remaining notes are on the crystal's structure and ground state.", "With spin–orbit coupling a gap in r²SCAN is usually too narrow, so it needn't be nearer the real one than the gap without.", "The magnetic orders were compared without spin–orbit coupling, which is strong on Ir, and can change which is lowest.", "r²SCAN can choose the wrong magnetic order, or give one to a crystal that really has none."], "caution": "Some of these results are doubtful; see the notes after them.", "structure": {"cell": {"a": 5.795, "c": 14.269}, "sites": [["Li", "2a", 0, 0, 0], ["Ba", "2b", 0, 0, 0.25], ["Ba", "4f", "1/3", "2/3", 0.086], ["Ir", "4f", "1/3", "2/3", 0.6533], ["O", "6h", 0.5168, 0.0336, 0.25], ["O", "12k", 0.1735, 0.347, 0.5837]], "relaxed_in": "r²SCAN", "starting_structure": "a measured one from the Crystallography Open Database"}, "values": {"gap_slope_with_pressure_meV_per_GPa": 4.6, "gap_slope_with_log_volume_eV": -0.41, "least_direct_gap_slope_with_log_volume_eV": 0.08, "log_moment_slope_with_log_volume": 0.31, "hydrostatic_bulk_modulus_GPa": 89.1}, "ground_state": {"method": "r²SCAN", "program": "dft", "energy_above_hull_meV_per_atom": 0, "band_gap_eV": 0.1, "band_gap_with_spin_orbit_eV": 0.0, "magnetic_order": "antiferromagnetic", "kind_of_order_is_decided_in_this_method": false}, "notes_on_the_results": {"notes": ["With 1% less and more volume (steps of 0.01 in ln V), and the shape and atoms relaxed, in the same magnetic order, the pressure changes by +0.91 and −0.87 GPa, which is a bulk modulus of 89.1 GPa. Each 1% of volume changes a by 0.33% and c by 0.34%.", "The r²SCAN gap changes by +4 meV when squeezed and by −4 meV when stretched, so dE/d ln V is −0.41 eV and dE/dP is 4.6 meV per GPa.", "The least direct gap changes by −1 meV when squeezed and by +1 meV when stretched, so its dE/d ln V is 0.08 eV and its dE/dP is −0.9 meV per GPa.", "The integral of the spin density's size, which is 0.29 μB per atom, changes by −0.33% when squeezed and by +0.30% when stretched, so d ln m/d ln V is 0.31.", "A slope of under 1 eV in the volume is within the method's error, so even its sign is unsure.", "Spin–orbit coupling closes the gap in r²SCAN, so these values, which leave it out, may be far off.", "The remaining notes are on the crystal's structure and ground state.", "The magnetic order is undecided, since the states that were compared may fill their orbitals differently.", "In its magnetic order, a distortion strains the crystal by up to 0.5% and shifts atoms by up to 0.07 Å, which is averaged out in the structure that is given.", "Without a U, the gap in r²SCAN of a compound with moments on an open d shell can be several times too narrow."]}, "run_times": {"this_property": ["r²SCAN relaxation in a fixed cell, 6 runs (60 atoms, 48 k-points, spin-polarised): from 34 s (1 step) to 2.2 min (9 steps) on 16 vCPUs (AMD EPYC), summing to 8.4 min.", "r²SCAN single point with band energies, 2 runs (60 atoms, 48 k-points, spin-polarised): 2.0 min (bands at 67 k-points) and 2.1 min (bands at 91 k-points) on 16 vCPUs (AMD EPYC).", "Together these used 3.3 vCPU-hours."]}}